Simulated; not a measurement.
{"formula": "Ba2YSbO6", "space_group": "Fm-3m", "property": "point defect", "of": {"defect": "Mn on Sb's site"}, "method": {"name": "HSE06 supercell at one k-point, with the atoms held where r²SCAN left them after a search in PBEsol, and corrected for its size", "program": "VASP 6.6.1, with our DFT code for the band gap and the permittivities, and pydefect 0.10.1 for the correction", "known_error": "Twelve levels of V to Ni in five semiconductors, none an oxide or halide, lay 0.2 eV too near the valence band on average and up to 0.75."}, "notes": ["VASP then ran HSE06 on seven of the defect's structures and on the perfect cell, with the atoms held. Those are the states that were stable in r²SCAN or might become so, and the hybrid hasn't tested any other charge. The valence-band top is the perfect cell's highest level, moved by r²SCAN's step from its k-point to the true top, and the gap of 5.7 eV is HSE06's by our DFT code. These values leave out spin–orbit coupling, which hardly changes the ground state's gap.", "Only the nearest neighbours are listed, so longer bonds may be left out.", "The remaining notes are on the crystal's structure and ground state.", "The gap in r²SCAN is typically 20 to 30% too narrow, by our tests."], "caution": "Some of these results are doubtful; see the notes after them.", "values": {"host_band_gap_eV": 5.72, "stable_charges": [2, 1, 0, -1, -2, -3, -4], "transition_levels": [{"charges": "+2/+1", "above_valence_band_eV": 0.07, "below_conduction_band_eV": 5.65}, {"charges": "+1/0", "above_valence_band_eV": 0.34, "below_conduction_band_eV": 5.39}, {"charges": "0/-1", "above_valence_band_eV": 0.65, "below_conduction_band_eV": 5.07}, {"charges": "-1/-2", "above_valence_band_eV": 3.29, "below_conduction_band_eV": 2.44}, {"charges": "-2/-3", "above_valence_band_eV": 4.17, "below_conduction_band_eV": 1.55}, {"charges": "-3/-4", "above_valence_band_eV": 5.64, "below_conduction_band_eV": 0.09}]}, "structure": {"cell": {"a": 8.434}, "sites": [["Ba", "8c", 0.25, 0.25, 0.25], ["Y", "4a", 0, 0, 0], ["Sb", "4b", 0.5, 0.5, 0.5], ["O", "24e", 0.2639, 0, 0]], "relaxed_in": "r²SCAN", "starting_structure": "a calculated one from the Materials Project"}, "ground_state": {"method": "r²SCAN", "program": "our DFT code", "energy_above_hull_meV_per_atom": 0, "magnetic_order": "none"}, "notes_on_the_results": {"notes": ["Charges from +2 to −4 were calculated, in a supercell of 60 atoms whose images lie 10.3 Å apart. There, at one mean-value k-point, away from Γ, VASP relaxed 35 defect structures with PBEsol, and then, with r²SCAN, the best at each charge that the defect held. A relaxation stops, often at its first step in the second functional, once it is predicted to gain under 4 meV more in the first or 8 meV in the second, and that gain is counted. One that runs out of steps may have up to 50 meV left. The size correction (after Kumagai and Oba) uses a static permittivity of 22.", "As the Fermi level rises through the gap, the defect's charge goes from +2 to +1, then 0, then −1, then −2, then −3, then −4. (+2/+1) lies 0.07 eV above the valence-band top and 5.65 eV below the conduction-band bottom. (+1/0) lies 0.34 eV above the valence-band top and 5.39 eV below the conduction-band bottom. (0/−1) lies 0.65 eV above the valence-band top and 5.07 eV below the conduction-band bottom. (−1/−2) lies 3.29 eV above the valence-band top and 2.44 eV below the conduction-band bottom. (−2/−3) lies 4.17 eV above the valence-band top and 1.55 eV below the conduction-band bottom. (−3/−4) lies 5.64 eV above the valence-band top and 0.09 eV below the conduction-band bottom.", "Counting from the valence-band top, the study from r²SCAN's energies, in the same gap, has (+2/+1) at 0.45 eV; (+1/0) at 0.78 eV; (0/−1) at 1.07 eV; (−1/−2) at 3.97 eV; (−2/−3) at 4.62 eV; (−3/−4) at 5.58 eV.", "At a charge of +2, with four unpaired electrons and 51% of the atoms' spin on one Mn, it has 6 O at 1.86 to 1.89 Å, where Sb had 6 O at 1.99 Å. At a charge of +1, with three unpaired electrons and 62% of the atoms' spin on one Mn, it has 6 O at 1.87 to 1.91 Å, where Sb had 6 O at 1.99 Å. At a charge of 0, with four unpaired electrons and 74% of the atoms' spin on one Mn, it has 6 O at 1.93 Å, where Sb had 6 O at 1.99 Å. At a charge of −1, with three unpaired electrons and 95% of the atoms' spin on one Mn, it has 6 O at 1.95 Å, where Sb had 6 O at 1.99 Å. At a charge of −2, with four unpaired electrons and 94% of the atoms' spin on one Mn, it has 6 O at 1.95 to 2.11 Å, where Sb had 6 O at 1.99 Å.", "At a charge of +2, HSE06 leaves a force of 1.2 eV/Å, net of any in the perfect cell, on an atom, so that state might gain up to some tenths of an eV by relaxing.", "Where Mn has a partly filled d or f shell, its levels are less sure, since its structures and spins are r²SCAN's, and a hybrid too can misplace such a shell. That near the valence-band top, and at so high a charge, (+2/+1) may not lie in the gap at all, given the error of the correction for the cell's size. That near the conduction-band bottom, and at so high a charge, (−3/−4) may not lie in the gap at all, given the error of the correction for the cell's size.", "In the study in r²SCAN, the last hole at a charge of +2 is bound hardly more deeply, if at all, than one that traps itself in the perfect crystal, which gains 0.37 eV with its self-interaction avoided. So it may belong or pass to the host, and that charge may not be stable. In the study in r²SCAN, the last electron at a charge of −4 is bound hardly more deeply, if at all, than one that traps itself in the perfect crystal, which gains 0.74 eV with its self-interaction avoided. So it may belong or pass to the host, and that charge may not be stable. HSE06 often makes so wide a gap too narrow, by a few tenths of an eV or, in the widest, by over 2 eV, so levels may lie further from one edge or both than is given, and one just inside the true gap may be missed."]}, "run_times": {"this_property": ["Our DFT code, HSE06 single point with band energies (10 atoms, 4×4×4 k-mesh, bands at 1 k-point): 16 s on 16 vCPUs (AMD EPYC).", "Our DFT code, r²SCAN single point with band energies (10 atoms, 5×5×5 k-mesh, bands at 4 k-points): 8 s on 4 vCPUs (Intel Xeon).", "Our DFT code, r²SCAN DFPT Γ-point phonons, permittivity and Born charges with their ground state (10 atoms, 4×4×4 k-mesh, further k-points of its own for the field's response): 40 s on 4 vCPUs (AMD EPYC).", "pydefect, finite-size charge corrections, 44 runs: 2 to 4 s each on 4 vCPUs, summing to 1.7 min.", "Its runs, timed or not, include those on the perfect crystal, and the semilocal search for the defect's structures."]}}